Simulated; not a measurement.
{"fragment": "OH", "formula": "HO", "covered_by": "O*, 18 in the cell, or 14.5 a nm²", "face": "tetragonal MoSi₂(112)", "about": "Part of a network of reactions for the thermal atomic layer deposition of MoSi2 on itself. The slab was cut from the crystal at rev-vdW-DF2's lattice (a = 3.215, c = 7.867 Å), and is 8.3 Å thick, with its lowest 57% of atoms held and Si outermost. In rev-vdW-DF2 it had the lowest surface energy of 19 endings of 9 low-index faces that aren't polar, each in its smallest cell, at chemical potentials midway between those of the film's equilibria with its two neighbouring solids. In rev-vdW-DF2's tests of this slab with Cl, CO and an adatom, a finer k-mesh than the energies' moved an energy of adsorption by up to 0.02 eV (1.8%), a wider cell (where the site was the same) by 0.03 eV (2.3%), and more held layers by 0.09 eV (7.4%), where the percentages are of those energies' mean size. Its outer atoms shift off their symmetric places, in patterns that lie within 0.02 eV a cell of one another. The film is taken to be this form of the crystal, though it may grow in another, or be amorphous.", "method": "Plane-wave PAW DFT in our DFT code. rev-vdW-DF2 made the structures and vibrations, from starts that learned potentials proposed, and r²SCAN+rVV10, optB88-vdW and RPBE are single points on those structures. optB88-vdW is close kin to rev-vdW-DF2, so their agreement shows little. RPBE has no dispersion, so it binds large fragments too weakly, to the slab and to each other. A star marks what is adsorbed. Energies are electronic, with no zero-point energy unless they say so. PET-MAD ran with D3 dispersion. The slab is Mo24Si60, with its lowest 48 atoms held, in a cell of 1.24 nm² by 25 Å, with a dipole correction. Its k-mesh is 2×2 shifted for structures and 3×3 for energies, which are extrapolated from a Gaussian smearing of 0.2 eV. Each energy had a search for lower electronic states. rev-vdW-DF2's also tested for a magnet, and the other methods have spin only where it found one. In a bond or a structure the slab's atoms are marked (s) and the layer's (l), and z is from the slab's highest atom under the layer alone. Atoms count as bonded within 1.22 times the sum of their covalent radii plus 0.1 Å, and hollows of different stacking aren't told apart. Wavenumbers are with the slab held still, so by the reduced mass the stretch of a bond to one of its atoms is too low, by up to about half where that atom is much the lighter. The layer is held still too, so the stretch of a heavy atom's bond to one of its light atoms can be several times too low. The layer's copies are spectators, and whatever the equation names is added to them. Every structure has that same count, which stay whole on the slab but are arranged anew, and its energy is taken against the layer alone, as its own search arranged it, which needn't be the lowest way. What is added can squeeze the spectators into the rest of a small cell, which can cost more than on a wide face at this coverage. Only a metal atom that is added, bare or in a complex, may bond to spectators, and not if one of its ligands is their like. Any other bond to one counts as another species, and so as another step. Whether such a layer would form, or last at a process's temperature, isn't tested here.", "the_layer_alone_in_rev-vdW-DF2": {"copies_by_their_bonds": {"O to 2 Si": 11, "O to 1 Mo and 2 Si": 6, "O to 1 Mo and 1 Si": 1}, "it_rebuilds_the_face": "It moves atoms of the slab by up to about 1.6 Å."}, "known_errors": ["Against 9 binding energies of H, O and small molecules on Ru, Rh and Ir, derived from measurements, the mean absolute error was 0.33 eV (29% of the mean size) in rev-vdW-DF2, 0.49 (43%) in r²SCAN+rVV10, 0.33 (29%) in optB88-vdW and 0.29 (25%) in RPBE. In rev-vdW-DF2, all of them were too strong. RPBE's error is mostly that of NH₃ and two alkanes, which it binds too weakly or not at all. In rev-vdW-DF2, 7 differences between them of over 0.2 eV (0.61 on average) were 25% off, and 100% had the right sign. So rev-vdW-DF2 missed our pass mark (0.2 eV and 25%, with differences under 50% off and 85% right in sign). Trends between faces are barely tested. No measured case had a halogen, a precursor or a large ligand, or was on Mo or a compound.", "That check is of clean faces. Among spectators only two values were checked, water's binding among O on Ru and CO's barrier to burning among O on Rh (with 0.44 of a layer, against the measured 0.5), and the mean absolute error was 0.18 eV (20% of the mean size) in rev-vdW-DF2, 0.33 (37%) in r²SCAN+rVV10, 0.18 (21%) in optB88-vdW and 0.27 (30%) in RPBE. These are too few for a pass.", "A lower arrangement may exist. A fragment that is no step's reactant has seldom had such a start.", "Of 161 random states and tops on covered faces, a search twice as long from another seed found one lower by over 0.1 eV for 29 (18%), by 1.12 eV at most, and only a higher one for 25. It found one for 1 of the 2 that had none.", "In 14 random cases with no spin in the narrower cells, VASP's r²SCAN+rVV10 gave the saddles' heights over their two ends within 0.008 eV of this program's on average (1.0% of their mean size), and 0.04 eV at worst."], "search": "The learned potential PET-MAD relaxed 56 starts, and then 32 changes to the lowest. Some were set aside, as it broke up (1 start); two spectators came within bonding distance (1 start). Another learned potential relaxed the lowest again. DFT relaxed 4 of the proposed structures.", "reaction": "H2O(g) → OH* + 0.5 H2(g)", "its_energy_eV": {"covered": {"r²SCAN+rVV10": -1.11, "optB88-vdW": -1.18, "RPBE": -0.55, "signs": "agree"}, "clean": {"rev-vdW-DF2": -1.34, "r²SCAN+rVV10": -1.47, "optB88-vdW": -1.4, "RPBE": -1.09}}, "rise_from_the_clean_face_eV": {"r²SCAN+rVV10": 0.36, "optB88-vdW": 0.22, "RPBE": 0.54, "signs": "agree"}, "in_rev-vdW-DF2": {"bonded": "O to 1 Si", "bonded_on_the_clean_face": "O to 1 Si", "bonds_to_the_slab_Å": {"O1–Si(s)": [1.65]}, "own_bonds_Å": {"O1–H2": 0.97}, "bader_charge_e": -0.79, "bader_charges_e": {"O1": -1.38, "H2": 0.58}, "work_function_eV": {"the_layer_alone": 6.02, "with_it": 5.94}, "to_the_nearest_spectators_Å": ["O1–O(l) 2.64", "O1–O(l) 2.69", "O1–O(l) 2.99"]}, "notes_on_the_results": {"doubts": ["OH*, with the layer, moves an atom of the slab by about 1.6 Å, so it doesn't simply lie on the face as that was cut."]}, "run_times": ["a search for a fragment's layers with the learned potential PET-MAD (105 atoms): 2,355 s on 16 vCPUs (AMD EPYC).", "anneals by molecular dynamics, and relaxations with a learned potential, and not DFT (102 atoms): 101 s on one shared H100.", "relaxations with a learned potential, and not DFT, 2 runs (102 to 104 atoms): 1 to 2 s each on one shared H100.", "rev-vdW-DF2 relaxation of a slab in our DFT code, 8 runs (102 to 104 atoms): 59 to 799 s each on 16 vCPUs (AMD EPYC, Intel Xeon).", "rev-vdW-DF2 single point on a slab in our DFT code, with a search for lower electronic states, 5 runs (102 to 104 atoms): 22 to 757 s each on 16 vCPUs (AMD EPYC, Intel Xeon).", "a search for a fragment's poses with the learned potential PET-MAD (86 atoms): 118 s on 16 vCPUs (AMD EPYC).", "a search for a fragment's poses among spectators with the learned potential PET-MAD (104 atoms): 594 s on 16 vCPUs (AMD EPYC).", "r²SCAN+rVV10 single point on a slab in our DFT code, with a search for lower electronic states, 3 runs (102 to 104 atoms): 142 to 304 s each on 16 vCPUs (AMD EPYC, Intel Xeon).", "optB88-vdW single point on a slab in our DFT code, with a search for lower electronic states, 3 runs (102 to 104 atoms): 37 to 93 s each on 16 vCPUs (AMD EPYC, Intel Xeon).", "RPBE single point on a slab in our DFT code, with a search for lower electronic states, 3 runs (102 to 104 atoms): 30 to 47 s each on 16 vCPUs (AMD EPYC).", "rev-vdW-DF2 force constants of an adsorbate by finite differences in our DFT code (104 atoms): 197 s on 16 vCPUs (AMD EPYC)."]}